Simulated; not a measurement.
{"formula": "Na2Li2SeS", "space_group": "P4mm", "property": "refractive index and optical absorption", "method": {"name": "r²SCAN by independent particles, moved to HSE06's gap, without excitons, local fields, phonons or spin–orbit coupling", "program": "dft", "known_error": "In our tests on 54 crystals with direct gaps over 1.2 eV, it missed the refractive index measured below the gap by 3% on average, while Abbe numbers were about a quarter too high, and absorption near the edge was often only half the measured."}, "notes": ["The onsets share the error of HSE06's gap. In our tests on 150 semiconductors to which it gave 1 to 4 eV, HSE06 missed the measured gap by 0.3 eV on average, and was up to about 1 eV too narrow in ionic ones.", "The remaining notes are on the crystal's structure and ground state.", "The gap in r²SCAN is typically 20 to 30% too narrow, by our tests."], "caution": "Some of these results are doubtful; see the notes after them.", "structure": {"cell": {"a": 4.103, "c": 6.654}, "sites": [["Na", "1a", 0, 0, 0], ["Na", "1b", 0.5, 0.5, 0.2984], ["Li", "2c", 0.5, 0, 0.6632], ["Se", "1a", 0, 0, 0.4345], ["S", "1b", 0.5, 0.5, 0.872]], "relaxed_in": "r²SCAN", "starting_structure": "a calculated one from the Open Quantum Materials Database"}, "values": {"refractive_index_at_long_wavelengths": 2.0, "electronic_permittivity": 3.98, "refractive_index_at_589_nm": 2.07, "refractive_index_at_589_nm_by_polarisation": {"across c": 2.06, "along c": 2.08}, "birefringence_at_long_wavelengths": 0.017, "birefringence_at_589_nm": 0.019, "abbe_number": 18, "onset_of_direct_absorption_at_1_per_μm_eV": 3.75, "onset_above_band_gap_eV": 0.04, "onset_of_direct_absorption_at_10_per_μm_eV": 4.66, "direct_absorption_at_589_nm_per_μm": 0, "efficiency_of_an_ideal_solar_cell_0.5_μm_thick_by_direct_absorption_percent": 0.4}, "ground_state": {"method": "r²SCAN", "program": "dft", "energy_above_hull_meV_per_atom": 13, "magnetic_order": "none"}, "notes_on_the_results": {"notes": ["Every transition is moved up by 0.27 eV, which makes the least direct gap 3.71 eV, as in HSE06. That is also its band gap.", "The transition across r²SCAN's least direct gap, at Γ, is allowed: its Kane energy 2|p|²/m is 5.02 eV, as a mean over polarisations (7.5 across c and 0.00 along c). That is summed over the 2 transitions within about 0.03 eV of the lowest.", "Some polarisation reaches 1 per μm at 3.73 eV, and at 4.05 eV all of them do, a spread of 0.32 eV. By axis, it is first reached at 3.73 eV across c and 4.05 eV along c.", "Up to 11 eV, the mean ε₂, smoothed by 0.1 eV, has peaks of 9.3 at 6.1 eV and 6.8 at 7.8 eV.", "Spin–orbit coupling, which is left out, narrows the band gap by 0.09 eV, and may move the onsets by as much."]}, "run_times": {"this_property": ["HSE06 single point with band energies (6 atoms, 75 k-points, bands at 3 k-points): 6 s on 16 vCPUs (Intel Xeon).", "r²SCAN single point with independent-particle optics (6 atoms, 150 k-points, 75-point k-mesh for the optics, 46 bands, k·p interpolation between the k-points): 16 s on 4 vCPUs (Intel Xeon).", "r²SCAN single point with independent-particle optics (6 atoms, 150 k-points, 1 k-point for the optics, 12 empty bands): 5 s on 4 vCPUs (Intel Xeon).", "Together these used 3.0 vCPU-minutes."]}}